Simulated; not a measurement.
{"formula": "Bi2WO6", "space_group": "C2/m", "property": "Seebeck coefficient against doping and temperature", "of": {"carriers": "holes"}, "method": {"name": "Boltzmann equation at a constant relaxation time, on r²SCAN's bands with spin–orbit coupling", "program": "The DFT code and BoltzTraP2 26.3.1", "known_error": "In our only tests with gaps over 1 eV in r²SCAN, on three oxides and TiCoSb, whose gaps reach 2.2 eV, it fell short of all 14 measured coefficients, typically by a third. Our checks add no k-points between the lines that a note describes, so a value can occasionally be off by several times what they show, above all where many bands cross near an edge, as in a supercell."}, "notes": ["Each mass is that of one parabolic band with as many holes and the same conductivity or Seebeck coefficient.", "While one sign of carrier conducts, the coefficient depends on how the relaxation time changes with energy, and not on its length. The second set of values has scattering in proportion to the density of states, which in doped crystals missed measurements by more, nearly always falling short, and sometimes had the wrong sign.", "Doping only moves the Fermi level in the static crystal's bands, which is crude at 10²¹ per cm³. Phonon drag and polarons are left out, and whether the crystal can be so doped or so heated isn't calculated.", "The remaining notes are on the crystal's structure and ground state.", "A real form can lie above another if it is made at high pressure or temperature. DFT can also misrank two forms, as r²SCAN puts rutile above anatase, and hcp Co above bcc.", "With spin–orbit coupling a gap in r²SCAN is usually too narrow, so it needn't be nearer the real one than the gap without."], "caution": "Some of these results are doubtful; see the notes after them.", "values": {"net_doping_per_cm3": [1e+18, 1e+19, 1e+20, 1e+21], "seebeck_coefficient_microvolt_per_K": {"300 K": [680, 482, 283, 85], "600 K": [736, 538, 340, 145], "900 K": [775, 576, 378, 183]}, "seebeck_coefficient_with_scattering_by_density_of_states_microvolt_per_K": {"300 K": [690, 492, 295, 82], "600 K": [726, 527, 328, 119], "900 K": [749, 551, 352, 150]}, "seebeck_coefficient_by_axis_microvolt_per_K": {"best conducting": {"300 K": [684, 485, 286, 86], "600 K": [736, 538, 340, 143], "900 K": [770, 571, 373, 176]}, "second": {"300 K": [647, 449, 251, 66], "600 K": [726, 528, 331, 157], "900 K": [814, 616, 420, 248]}, "third": {"300 K": [654, 455, 258, 96], "600 K": [760, 562, 366, 193], "900 K": [828, 629, 432, 240]}}, "conductivity_over_relaxation_time_1e18_per_ohm_m_s": {"300 K": [0.01, 0.1, 1.0, 9.2], "600 K": [0.0091, 0.091, 0.91, 8.4], "900 K": [0.0081, 0.081, 0.8, 7.5]}, "conductivity_over_relaxation_time_by_axis_1e18_per_ohm_m_s": {"best conducting": {"300 K": [0.028, 0.28, 2.8, 26], "600 K": [0.025, 0.25, 2.5, 23], "900 K": [0.022, 0.22, 2.2, 20]}, "second": {"300 K": [0.0023, 0.023, 0.22, 1.5], "600 K": [0.0016, 0.016, 0.16, 1.4], "900 K": [0.0015, 0.015, 0.15, 1.5]}, "third": {"300 K": [0.00092, 0.0092, 0.088, 0.63], "600 K": [0.00078, 0.0078, 0.077, 0.76], "900 K": [0.00083, 0.0083, 0.083, 0.85]}}, "fermi_level_below_the_valence_band_top_eV": {"300 K": [-0.15, -0.09, -0.03, 0.06], "600 K": [-0.34, -0.22, -0.1, 0.05], "900 K": [-0.55, -0.37, -0.19, 0.01]}, "conductivity_mass_in_electron_masses": {"300 K": [2.7, 2.7, 2.8, 3.1], "600 K": [3.1, 3.1, 3.1, 3.4], "900 K": [3.5, 3.5, 3.5, 3.8]}, "seebeck_mass_in_electron_masses": {"300 K": [4.2, 4.2, 4.1, 3.0], "600 K": [3.3, 3.3, 3.2, 2.9], "900 K": [2.9, 2.9, 2.9, 2.8]}, "highest_power_factor_over_relaxation_time_1e10_W_per_m_K2_s": {"300 K": 11, "600 K": 18, "900 K": 25}, "doping_at_that_power_factor_per_cm3": {"300 K": 3e+20, "600 K": 7e+20, "900 K": 1e+21}, "seebeck_coefficient_at_that_power_factor_microvolt_per_K": {"300 K": 180, "600 K": 176, "900 K": 183}, "gap_of_these_bands_eV": 2.3}, "structure": {"cell": {"a": 16.205, "b": 3.809, "c": 8.247, "beta": 102.09}, "sites": [["Bi", "4i", 0.167, 0, 0.07], ["Bi", "4i", 0.1798, 0, 0.6034], ["W", "4i", 0.4967, 0, 0.2961], ["O", "4i", 0.0062, 0, 0.6851], ["O", "4i", 0.2318, 0, 0.3647], ["O", "4i", 0.2526, 0, 0.8819], ["O", "4i", 0.3917, 0, 0.1615], ["O", "4i", 0.4219, 0, 0.4898], ["O", "4i", 0.4289, 0, 0.8329]], "relaxed_in": "r²SCAN", "starting_structure": "a calculated one from the Materials Project"}, "ground_state": {"method": "r²SCAN", "program": "dft", "energy_above_hull_meV_per_atom": 22, "magnetic_order": "none"}, "notes_on_the_results": {"notes": ["The bands have a gap of 2.30 eV, against a gap of 2.40 eV without spin–orbit coupling.", "Within 0.3 eV of their top, the valence bands have maxima at a point near k = (0, 0.48, 0) (2 valleys), at the zone-boundary point k = (0.5, 0.5, 0) (one valley, 0.13 eV lower) and at the zone-boundary point k = (0, 0, 0.5) (one valley, 0.24 eV lower). Here k is in the reciprocal axes of the conventional cell. Valleys with a barrier of under 15 meV between them count as one. Where two bands cross, the interpolation can make the crossing look like a valley.", "The sums count the calculated bands' states within 1.2 eV of the band edges, with BoltzTraP2's limit on the Fermi function's argument (fd._FD_XMAX) set to 60. For the second set, our script finds the mean squared velocity at each energy in bins of 0.005 meV, on up to eight randomly shifted k-meshes.", "BoltzTraP2 interpolated the bands from 586 k-points that symmetry leaves distinct, and misses further points near the edges by about 1 meV. The crystal's lattice planes lie up to 8.1 Å apart, so each k-point near a band edge was put on a line of 16 across the zone, at right angles to those planes. As a check, the sums were repeated with lines of half as many, and with a Fourier series that is smoother from one line to the next, each time with other random shifts. That changes the given tables of Seebeck coefficients and conductivities by 1% or less, with a coefficient's size taken as at least 86 μV/K and at most 500.", "The values without an axis are for grains of all orientations side by side. In so low a symmetry the axes are the conductivity's principal ones, which are found anew at each doping and temperature. It can conduct under 5% as well along the third as it does at best, so the coefficient there is of little use.", "The highest power factor is sought among the dopings of 10¹⁷ to 10²¹ per cm³ that give the coefficient the carriers' own sign, and leave the Fermi level within 0.5 eV of the gap. At 900 K it is still rising at one of those limits.", "The remaining notes are on the crystal's structure and ground state.", "The crystal lies 22 meV per atom above another structure of this formula, a measured one (COD 2108252) in space group Pca2_1.", "Without spin–orbit coupling, a wide gap in r²SCAN of an oxide of Bi is typically within about 10% of the measured edge of absorption."]}, "run_times": {"this_property": ["r²SCAN+SOC single point with band energies, 4 runs (18 atoms, 36 k-points): from 25 s (bands at 50 k-points) to 2.2 min (bands at 182 k-points) on 16 vCPUs, summing to 5.7 min.", "BoltzTraP2, band interpolation and Boltzmann transport, 3 runs (18 atoms, 14 bands): from 19 s (298 irreducible k-points) to 25 s (586 irreducible k-points) on 4 vCPUs (AMD EPYC), summing to 68 s.", "BoltzTraP2, band interpolation and search for valleys (18 atoms, 14 bands, 228 irreducible k-points): 2 s on 4 vCPUs (AMD EPYC).", "Together these used 96 vCPU-minutes."]}}